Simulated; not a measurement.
{"formula": "MgZr2Rh5B2", "space_group": "P4/mbm", "property": "orbital make-up of the electronic states", "method": {"name": "r²SCAN, with Löwdin's projections of the states", "program": "our DFT code", "known_error": "In our tests on 61 crystals, our DFT code and VASP agreed within 0.05 eV on a centre and 1 point on a share nine times in ten, but another choice of orbitals often changes a share by 10 to 60% of itself, and typically moves a centre by 0.1 eV, or by 0.3 for an early metal's d and 0.7 for a metal's p."}, "notes": ["Our DFT code projects the states on free atoms' orbitals, made orthogonal by Löwdin's method, and our own script averages over energy, so counts and shares are approximate.", "A shell's centre is the mean energy of the middle 80% of its filled states, over all its element's atoms, and its marks are the means around their 10% and 90% points. Its count includes its share of the bonds, so a formally empty shell has one too.", "Energies are from the Fermi level, and states are counted down to −12 eV, or −17 for Zr 4d and B 2p. A shell may have gaps between its marks, so its centre is a mean and needn't be a level. Weight in a distant band can pull a mark far out, and the centre too.", "Densities of states are of both spins, and are converged to about 5%, except beside narrow peaks and in dips. Those at the Fermi level are averaged over about 0.1 eV, so beside a steep edge they take in its tail.", "The rest of the states lies in shells that aren't named, such as most elements' outer s, or in no orbital, as between the atoms. Most metals' empty p shells aren't projected on, so their neighbours' counts and shares take in part of that weight."], "structure": {"cell": {"a": 9.332, "c": 3.15}, "sites": [["Mg", "2a", 0, 0, 0], ["Zr", "4g", 0.176, 0.676, 0], ["Rh", "2c", 0, 0.5, 0.5], ["Rh", "8j", 0.0709, 0.2217, 0.5], ["B", "4g", 0.3768, 0.8768, 0]], "relaxed_in": "r²SCAN", "starting_structure": "a calculated one from the Alexandria database"}, "values": {"filled_shells": {"Zr 4d": {"electrons_per_atom": 2.9, "centre_eV": -3.17, "lower_mark_eV": -6.0, "upper_mark_eV": -0.7}, "Rh 4d": {"electrons_per_atom": 8.3, "centre_eV": -3.36, "lower_mark_eV": -5.6, "upper_mark_eV": -1.6}, "B 2p": {"electrons_per_atom": 2.5, "centre_eV": -4.63, "lower_mark_eV": -6.5, "upper_mark_eV": -1.4}}, "states_at_the_fermi_level_per_eV_per_atom": 0.31, "mean_states_per_eV_per_atom_in_ranges_from_the_fermi_level": {"−1.5 to 0 eV": 0.4, "−0.3 to 0 eV": 0.25, "0 to 0.3 eV": 0.32, "0 to 1.5 eV": 0.71}, "shares_at_the_fermi_level_percent": {"Rh 4d": 44, "Zr 4d": 40, "B 2p": 8, "the rest": 9}, "states_at_the_fermi_level_per_eV_per_atom_of_its_element": {"Zr 4d": 0.61, "Rh 4d": 0.27, "B 2p": 0.12}}, "ground_state": {"method": "r²SCAN", "program": "our DFT code", "energy_above_hull_meV_per_atom": 21, "magnetic_order": "none"}, "notes_on_the_results": {"notes": ["Within 1.5 eV of the Fermi level the density of states, per eV and atom and averaged over about 0.1 eV, is highest (1.17) at +1.35 eV. Within 1.5 eV of the Fermi level it is lowest (0.22) at −0.20 eV."]}, "run_times": {"this_property": ["Our DFT code, r²SCAN single point with density of states (20 atoms, 176 k-points, 1,029-point k-mesh for the density of states): 26 s on 16 vCPUs (AMD EPYC)."]}}